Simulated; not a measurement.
{"formula": "Ag4SbTe2", "space_group": "C2", "property": "orbital make-up of the electronic states", "method": {"name": "r²SCAN+rVV10, with Löwdin's projections of the states", "program": "our DFT code", "known_error": "In our tests on 61 crystals, our DFT code and VASP agreed within 0.05 eV on a centre and 1 point on a share nine times in ten, but another choice of orbitals often changes a share by 10 to 60% of itself, and typically moves a centre by 0.1 eV, or by 0.3 for an early metal's d and 0.7 for a metal's p."}, "notes": ["Our DFT code projects the states on free atoms' orbitals, made orthogonal by Löwdin's method, and our own script averages over energy, so counts and shares are approximate.", "A shell's centre is the mean energy of the middle 80% of its filled states, over all its element's atoms, and its marks are the means around their 10% and 90% points. Its count includes its share of the bonds, so a formally empty shell has one too.", "Energies are from the Fermi level, and states are counted down to −12 eV, or −17 for Sb 5s, Sb 5p, Te 5s and Te 5p. A shell may have gaps between its marks, so its centre is a mean and needn't be a level. Weight in a distant band can pull a mark far out, and the centre too.", "Densities of states are of both spins, and are converged to about 5%, except beside narrow peaks and in dips. Those at the Fermi level are averaged over about 0.1 eV, so beside a steep edge they take in its tail.", "The rest of the states lies in shells that aren't named, such as most elements' outer s, or in no orbital, as between the atoms. Most metals' empty p shells aren't projected on, so their neighbours' counts and shares take in part of that weight.", "These states are calculated without spin–orbit coupling, which would split Sb 5p and Te 5p.", "The remaining notes are on the crystal's structure and ground state.", "r²SCAN+rVV10 puts Cu's and Ag's filled d levels too high, so such a compound's gap is typically 0.6 to 1.1 eV too narrow, and can close."], "structure": {"cell": {"a": 13.568, "b": 8.739, "c": 5.855, "beta": 102.95}, "sites": [["Ag", "2a", 0, 0, 0], ["Ag", "2b", 0, 0.01, 0.5], ["Ag", "4c", 0.0761, 0.5135, 0.3536], ["Ag", "4c", 0.2178, 0.3225, 0.2029], ["Ag", "4c", 0.2349, 0.696, 0.2031], ["Sb", "4c", 0.0563, 0.2722, 0.8144], ["Te", "4c", 0.0746, 0.7428, 0.8199], ["Te", "4c", 0.2167, 0.0105, 0.4065]], "relaxed_in": "r²SCAN+rVV10", "starting_structure": "a calculated one from the Alexandria database"}, "values": {"filled_shells": {"Ag 4d": {"electrons_per_atom": 9.8, "centre_eV": -4.64, "lower_mark_eV": -5.7, "upper_mark_eV": -3.4}, "Sb 5s": {"electrons_per_atom": 1.8, "centre_eV": -9.28, "lower_mark_eV": -10.9, "upper_mark_eV": -3.2}, "Sb 5p": {"electrons_per_atom": 3.6, "centre_eV": -3.01, "lower_mark_eV": -6.1, "upper_mark_eV": -0.6}, "Te 5s": {"electrons_per_atom": 1.9, "centre_eV": -11.5, "lower_mark_eV": -12.4, "upper_mark_eV": -6.7}, "Te 5p": {"electrons_per_atom": 4.6, "centre_eV": -3.01, "lower_mark_eV": -5.8, "upper_mark_eV": -0.7}}, "states_at_the_fermi_level_per_eV_per_atom": 0.28, "mean_states_per_eV_per_atom_in_ranges_from_the_fermi_level": {"−1.5 to 0 eV": 0.48, "−0.3 to 0 eV": 0.33, "0 to 0.3 eV": 0.25, "0 to 1.5 eV": 0.2}, "shares_at_the_fermi_level_percent": {"Te 5p": 51, "Sb 5p": 25, "Ag 4d": 13, "Sb 5s": 1, "Te 5s": 1, "the rest": 10}, "states_at_the_fermi_level_per_eV_per_atom_of_its_element": {"Ag 4d": 0.062, "Sb 5s": 0.018, "Sb 5p": 0.48, "Te 5s": 0.008, "Te 5p": 0.49}}, "ground_state": {"method": "r²SCAN+rVV10", "program": "our DFT code", "energy_above_hull_meV_per_atom": 115, "magnetic_order": "none"}, "notes_on_the_results": {"notes": ["Within 1.5 eV of the Fermi level the density of states, per eV and atom and averaged over about 0.1 eV, is highest (0.61) at −1.00 eV. Within 1.5 eV of the Fermi level it is lowest (0.054) at +1.35 eV.", "The remaining notes are on the crystal's structure and ground state.", "The crystal's relaxation began in space group P1 with 14 atoms in the primitive cell, and ended within 0.03 Å of the higher symmetry of space group C2."]}, "run_times": {"this_property": ["Our DFT code, r²SCAN+rVV10 single point with density of states (14 atoms, 150 k-points, 972-point k-mesh for the density of states): 8.8 min on 16 vCPUs (Intel Xeon)."]}}